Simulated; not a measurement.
{"formula": "Na2HoYS4", "space_group": "P2/m", "property": "band gap", "method": {"name": "HSE06, without phonons or spin–orbit coupling", "program": "our DFT code", "known_error": "In our tests on six semiconductors with 4f electrons in the core, HSE06's gap was narrower than the measured one, mostly an edge of absorption, by 0.35 eV on average and by up to 0.6."}, "notes": ["Real 4f levels can lie within the gap, and absorb light below it.", "Coordinates of k are in the reciprocal axes of the conventional cell.", "The remaining notes are on the crystal's structure and ground state.", "Ho is calculated as trivalent, with its 4f electrons held in the core, so their moment and levels are left out. Its PAW file is pslibrary's, regenerated with an added f projector that was set by agreement with VASP."], "values": {"band_gap_eV": 3.24, "gap_type": "direct", "valence_top_at": "Γ", "conduction_bottom_at": "Γ", "least_direct_gap_eV": 3.24}, "structure": {"cell": {"a": 6.865, "b": 3.962, "c": 6.998, "beta": 109.09}, "sites": [["Na", "1a", 0, 0, 0], ["Na", "1e", 0.5, 0.5, 0], ["Ho", "1f", 0, 0.5, 0.5], ["Y", "1g", 0.5, 0, 0.5], ["S", "2m", 0.2412, 0, 0.7275], ["S", "2n", 0.2558, 0.5, 0.2718]], "relaxed_in": "r²SCAN", "starting_structure": "a calculated one from the Alexandria database"}, "ground_state": {"method": "r²SCAN", "program": "our DFT code", "energy_above_hull_meV_per_atom": 0, "band_gap_eV": 2.69, "magnetic_order_without_4f_moments": "none"}, "notes_on_the_results": {"notes": ["The conduction bands are as low at the zone-boundary point k = (0.5, 0.5, −0.5), to within 0.01 eV."]}, "run_times": {"this_property": ["Our DFT code, HSE06 single point with band energies (8 atoms, 54 k-points, bands at 5 k-points): 69 s on 16 vCPUs (Intel Xeon)."]}}